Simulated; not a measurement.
{"formula": "MnPd6Ge", "space_group": "P4/mmm", "property": "optical response and colour of a metal", "method": {"name": "r²SCAN", "program": "dft", "known_error": "In our tests on 21 metals, its reflectance near 633 nm missed the measured one by 4 percentage points in the median, but by 19 to 28 in copper, TiN and AuAl₂, and in an earlier test by 38 in VN."}, "notes": ["The spectrum is that of independent particles, without local fields or spin–orbit coupling. The free electrons' damping isn't calculated, but taken as 0.1 eV. The transitions between bands are smeared by 0.1 eV, and their lifetimes, which would smooth peaks and dips, are left out.", "A reflectance is a flat surface's at normal incidence, and the colour is that of its mirror reflection in daylight. They and ε are means over polarisations. The film is free-standing and has that mean ε, and the sunlight is AM1.5G. The sphere is far smaller than the wavelength, and a value for a range is a mean over photon energy.", "These are the figures of the magnetic order that is given, and can change much with that order. The plasma energy and colour can be far off if the moments are false.", "The lowest plasmon is taken as the first energy at which ε₁ rises through zero with an ε₂ under 2, or under 5 if that zero is sharp.", "The remaining notes are on the crystal's structure and ground state.", "r²SCAN can give a metal moments that are too large, or that the real one lacks, and can choose the wrong order."], "values": {"unscreened_plasma_energy_of_free_electrons_eV": 4.4, "least_unscreened_plasma_energy_over_polarisations_eV": 4.2, "polarisation_of_plasmon_and_onset": "along c", "lowest_plasmon_eV": null, "interband_onset_eV": null, "reflectance_percent": {"450 nm": 61, "550 nm": 61, "633 nm": 58, "650 nm": 58}, "permittivity_at_633_nm": {"ε1": -0.35, "ε2": 26}, "interband_ε2": {"0.5 eV": 68, "0.75 eV": 52, "1 eV": 38, "1.25 eV": 30, "1.5 eV": 27, "2 eV": 26, "3 eV": 15, "5 eV": 6.6}, "plasmonic_quality_−ε1/ε2_at_633_nm": 0.01, "colour_CIELAB": {"L*": 82, "a*": -1, "b*": -1, "C*": 2}, "sunlight_absorbed_by_an_opaque_piece_percent": 37, "daylight_through_a_10_nm_film_percent": 17, "width_of_hyperbolic_range_eV": 0.0, "absorption_of_a_small_sphere_in_water_um2_per_um3": {"400 to 700 nm": 13, "700 to 1350 nm": 4.7}, "mean_interband_ε2_from_800_to_2500_nm": 41}, "structure": {"cell": {"a": 3.929, "c": 7.679}, "sites": [["Mn", "1a", 0, 0, 0], ["Pd", "1c", 0.5, 0.5, 0], ["Pd", "1d", 0.5, 0.5, 0.5], ["Pd", "4i", 0, 0.5, 0.2537], ["Ge", "1b", 0, 0, 0.5]], "relaxed_in": "r²SCAN", "starting_structure": "a calculated one from the Alexandria database"}, "ground_state": {"method": "r²SCAN", "program": "dft", "energy_above_hull_meV_per_atom": 56, "magnetic_order": "ferromagnetic"}, "notes_on_the_results": {"notes": ["The free electrons' plasma energy is 4.40 eV (4.2 across c and 4.8 along c). The plasmon is given for light polarised along c, where the crystal conducts best. That polarisation's ε₁ first rises through zero at 8.42 eV, but with an ε₂ of 2.4 that is too damped to count as a plasmon. With such a loss a zero counts only if its width is under a fifth of its energy, and this one's width is 2.81 eV. That polarisation has no plasmon up to 24 eV.", "For light polarised along c, the ε₂ of the transitions between bands is already over 1 at 0.3 eV, the lowest energy that is looked at, so no onset is given.", "At 633 nm, by axis, ε is 1.1 + 28i across c and −3.2 + 22i along c.", "The absorption of a small sphere of it in water has no strong, clear peak between 0.5 and 5 eV, but rises to 77 μm² per μm³ by 5 eV. The sphere's plasmon needs ε₁ near −3.5 and a small ε₂.", "From 1.35 eV to 2.06 eV, ε₁ is negative for one polarisation and positive for another. But to count as hyperbolic it has to be larger in size than ε₂ in both, and no such range is 0.05 eV wide. Within that stretch it comes nearest at 1.76 eV, where ε is 2.9 + 28i across c and −5.3 + 25i along c."]}, "run_times": {"this_property": ["r²SCAN single point with independent-particle optics (8 atoms, 784 k-points, 196-point k-mesh for the optics, 144 bands, k·p interpolation between the k-points, spin-polarised): 3.0 min on 4 vCPUs (AMD EPYC)."]}}